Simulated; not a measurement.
{"formula": "BaBiSe2F", "space_group": "P4/nmm", "property": "dielectric response", "method": {"name": "r²SCAN perturbation theory for the field, and r²SCAN+rVV10 finite displacements for the vibrations, at 0 K", "program": "dft", "known_error": "In our tests of r²SCAN on salts of Pb or Bi, without spin–orbit coupling, the electronic permittivity was typically 26% too low where it was over 10 (6 crystals)."}, "notes": ["The indices and the reflectance, at normal incidence, hold well below the gap and above the vibrations, and the polarisability is by Clausius and Mossotti's relation. A single permittivity is a mean over directions, and the single index and the reflectance follow from the mean electronic permittivity. The principal indices are listed lowest first, and the birefringence is their spread.", "Tensors have x along a and y in the plane of a and b, and a Born tensor is that of the atom at its site's listed position, with a row for each direction of the field. An element's sites are numbered in the structure's order.", "The listed frequencies are harmonic, at Γ and transverse, with each degenerate set given once, and a negative one is imaginary. Stability away from Γ wasn't calculated.", "The remaining notes are on the crystal's structure and ground state.", "The ground state's two gaps alone don't show whether spin–orbit coupling has inverted the bands.", "Without spin–orbit coupling, the gap in r²SCAN+rVV10 of a compound of Pb, Bi or Po can be far wider than the real one, as it is in PbTe and Bi₂Te₃.", "With spin–orbit coupling a gap in r²SCAN+rVV10 is usually too narrow, unless the bands are inverted, so it needn't be nearer the real one than the gap without."], "caution": "Some of these results are doubtful; see the notes after them.", "values": {"static_permittivity": null, "electronic_permittivity": 13.2, "ionic_permittivity": null, "refractive_index": 3.63, "principal_refractive_indices": [2.376, 4.112, 4.112], "birefringence": 1.736, "reflectance_below_the_gap": 0.322, "electronic_polarisability_Å3_per_formula_unit": 25.6, "static_permittivity_tensor": null, "electronic_permittivity_tensor": [[16.9, 0, 0], [0, 16.9, 0], [0, 0, 5.64]], "born_charges_e": [{"site": "Ba", "mean": 3.16, "tensor": [[2.61, 0, 0], [0, 2.61, 0], [0, 0, 4.27]]}, {"site": "Bi", "mean": 6.03, "tensor": [[7.66, 0, 0], [0, 7.66, 0], [0, 0, 2.79]]}, {"site": "Se1", "mean": -5.42, "tensor": [[-7.56, 0, 0], [0, -7.56, 0], [0, 0, -1.14]]}, {"site": "Se2", "mean": -1.83, "tensor": [[-1.35, 0, 0], [0, -1.35, 0], [0, 0, -2.8]]}, {"site": "F", "mean": -1.94, "tensor": [[-1.36, 0, 0], [0, -1.36, 0], [0, 0, -3.12]]}], "infrared_active_frequencies_cm-1": [-76, 35, 54, 98, 119, 196, 208, 303], "permittivity_that_each_adds": null, "other_optical_frequencies_cm-1": [-69, 30, 57, 63, 81, 129, 132, 216, 233, 260], "highest_polar_longitudinal_frequency_cm-1": 353}, "structure": {"origin_choice": 2, "cell": {"a": 4.263, "c": 14.737}, "sites": [["Ba", "2c", 0.25, 0.25, 0.1048], ["Bi", "2c", 0.25, 0.25, 0.6254], ["Se", "2c", 0.25, 0.25, 0.3952], ["Se", "2c", 0.25, 0.25, 0.8023], ["F", "2a", 0.75, 0.25, 0]], "relaxed_in": "r²SCAN+rVV10", "starting_structure": "a calculated one, made by putting other elements into a structure from the Materials Project or the Crystallography Open Database and relaxing it with the learned potential PET-OMat"}, "ground_state": {"method": "r²SCAN+rVV10", "program": "dft", "energy_above_hull_meV_per_atom": 26, "magnetic_order": "none"}, "notes_on_the_results": {"notes": ["The least direct gap is only 0.86 eV in r²SCAN+rVV10, whose gaps are usually too narrow, and spin–orbit coupling is left out, so the electronic permittivity and the figures that follow from it may be far off.", "The static permittivity is too unsure to count as a result. A vibration at Γ is imaginary, at 76i cm⁻¹, so in r²SCAN+rVV10 the crystal would distort, unless zero-point motion or heat holds it. The ions' response holds only at a minimum. Moving the atoms along the vibration at 76i cm⁻¹ would lower the space group to Aem2 or Pmn2_1, or further, depending on how its components are combined. From the electrons and the real vibrations alone, the static permittivity would be 19.4 in the plane of a and b and 17.9 along c, with a mean of 18.9. That leaves out a polar vibration that came out imaginary or at zero, so a real crystal's value may be far higher for a field along that vibration's dipole.", "The lowest optical vibration's kinetic energy is 70% Se and 30% Bi, and the highest one's 78% F and 12% Se.", "By site, the lowest vibration's kinetic energy is 70% Se1 and 30% Bi.", "Spin–orbit coupling more than halves the gap in r²SCAN+rVV10, so these values, which leave it out, may be far off.", "The structure's symmetry forbids piezoelectricity."]}, "run_times": {"this_property": ["r²SCAN+rVV10 finite-difference Γ-point phonons with their ground state (10 atoms, 100 k-points): 64 s on 16 vCPUs (Intel Xeon).", "r²SCAN DFPT permittivity and Born charges with their ground state (10 atoms, 100 k-points, 588-point k-mesh for the density and further k-points of its own for the field's response): 60 s on 16 vCPUs (AMD EPYC).", "Together these used 33 vCPU-minutes."]}}